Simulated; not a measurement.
{"formula": "CeSi5", "space_group": "Immm", "property": "magnetic moments under pressure", "method": {"name": "r²SCAN, from cells of slightly less and more volume with the shape and atoms relaxed, at 0 K", "program": "dft", "known_error": "In our tests of r²SCAN on three strongly magnetic metals, the net moment's fall with pressure was within 12% of the measured one in two of them, but three times too small in YFe₂, and in 29 crystals whose d ln m/d ln V was 1 or more, another meta-GGA found no magnetic order in half, and typically differed by a factor of two in the rest."}, "notes": ["The remaining notes are on the crystal's structure and ground state.", "r²SCAN leaves the 4f electron of trivalent Ce at the Fermi level, which can make an insulator a metal. A partly filled 4f shell has several states in r²SCAN, and a calculation can end in one that is up to 0.1 eV per atom above the lowest."], "caution": "The crystal's structure or ground state is in some doubt; see the notes after the results.", "structure": {"cell": {"a": 3.739, "b": 6.044, "c": 9.294}, "sites": [["Ce", "2a", 0, 0, 0], ["Si", "2d", 0.5, 0, 0.5], ["Si", "8l", 0, 0.195, 0.3278]], "relaxed_in": "r²SCAN", "starting_structure": "a calculated one from the Materials Project"}, "values": {"log_moment_slope_with_log_volume": 12.0, "hydrostatic_bulk_modulus_GPa": 86.2}, "ground_state": {"method": "r²SCAN", "program": "dft", "energy_above_hull_meV_per_atom": 154, "magnetic_order": "ferromagnetic", "kind_of_order_is_decided_in_this_method": false}, "notes_on_the_results": {"notes": ["With 2% less and more volume (steps of 0.02 in ln V), and the shape and atoms relaxed, in the same magnetic order, the pressure changes by +1.80 and −1.64 GPa, which is a bulk modulus of 86.2 GPa. Each 1% of volume changes a by 0.27%, b by 0.22% and c by 0.51%.", "The integral of the spin density's size, which is 0.06 μB per atom, changes by −26.09% when squeezed and by +21.76% when stretched, so d ln m/d ln V is 11.96. The net moment changes by −0.075 and +0.060 μB per formula unit.", "The remaining notes are on the crystal's structure and ground state.", "The magnetic order is undecided, since the lowest states are too close to rank with confidence. DFT often gives a metal weak moments that the real one lacks, so this one's may not be real."]}, "run_times": {"this_property": ["r²SCAN relaxation in a fixed cell, 6 runs (6 atoms, 864 k-points, spin-polarised): from 27 s (2 steps) to 62 s (3 steps) on 16 vCPUs (AMD EPYC), summing to 4.5 min."]}}